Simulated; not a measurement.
{"formula": "PbCe4S8", "space_group": "C2/m", "property": "Bader charges", "method": {"name": "r²SCAN+rVV10, with Bader's analysis of the density", "program": "our DFT code", "known_error": "In our tests on over 100 crystals, our DFT code's and VASP's mean charges of an element differed by 0.01 e in the median, and by about 0.3 e at most, in perchlorates, where our DFT code's match a calculation with all the electrons."}, "notes": ["A Bader charge is not an oxidation state: in a salt it's usually smaller, and in an alloy it also counts how the atoms share the space.", "Our own script averages the atoms' charges, and gives any maximum of the density on a bond between two like atoms of a non-metal or metalloid to those atoms.", "Electrons between the atoms, as in an electride, count as an atom's unless the density has a maximum there.", "The values leave out spin–orbit coupling.", "The remaining notes are on the crystal's structure and ground state.", "r²SCAN leaves the 4f electron of trivalent Ce at the Fermi level, which can make an insulator a metal. A partly filled 4f shell has several states in r²SCAN, and a calculation can end in one that is up to 0.1 eV per atom above the lowest.", "r²SCAN+rVV10 can give a metal moments that are too large, or that the real one lacks, and can choose the wrong order."], "structure": {"cell": {"a": 13.113, "b": 8.307, "c": 9.531, "beta": 131.4}, "sites": [["Pb", "2a", 0, 0, 0], ["Ce", "4h", 0, 0.2559, 0.5], ["Ce", "4i", 0.2851, 0, 0.0019], ["S", "4i", 0.0017, 0, 0.6915], ["S", "4i", 0.461, 0, 0.6562], ["S", "8j", 0.2277, 0.2247, 0.1696]], "relaxed_in": "r²SCAN+rVV10", "starting_structure": "a calculated one from the Alexandria database"}, "values": {"mean_charges_e": {"Pb": 1.14, "Ce": 1.96, "S": -1.12}, "mean_basin_volumes_Å3": {"Pb": 25.2, "Ce": 19.9, "S": 34.8}}, "ground_state": {"method": "r²SCAN+rVV10", "program": "our DFT code", "energy_above_hull_meV_per_atom": 156, "magnetic_order": "antiferromagnetic"}, "run_times": {"this_property": ["Our DFT code, r²SCAN+rVV10 single point with Bader charges (26 atoms, 120 k-points, spin-polarised): 6.5 min on 16 vCPUs (Intel Xeon)."]}}